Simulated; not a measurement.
{"formula": "BaTb2S4", "space_group": "Pnma", "property": "electric field gradients and quadrupole couplings", "method": {"name": "r²SCAN+rVV10", "program": "our DFT code", "known_error": "In our tests on 74 crystals, 83 quadrupole couplings of various elements lay typically 10% from the measured ones, and within 25% four times in five, though small ones can be far off."}, "notes": ["The gradients are for atoms at rest. Vzz is the tensor's principal value of largest size. A coupling is the size of eQVzz/h, for the isotope's tabulated quadrupole moment Q (Stone, IAEA, INDC(NDS)-0833, 2021). A site's number counts its element's sites in the structure's order.", "Any hyperfine field from the 4f moments of Tb is left out.", "The remaining notes are on the crystal's structure and ground state.", "Tb is calculated as trivalent, with its 4f electrons held in the core, so their moment and levels are left out. Its PAW file is pslibrary's, regenerated with an added f projector that was set by agreement with VASP.", "The gap in r²SCAN+rVV10 is usually too narrow, but the 4f levels that are left out, above all Pr's and Tb's, can really lie inside a wide gap, and make the real one narrower still."], "caution": "Some of these results are doubtful; see the notes after them.", "structure": {"cell": {"a": 12.22, "b": 4.044, "c": 14.525}, "sites": [["Ba", "4c", 0.2432, 0.25, 0.1614], ["Tb", "4c", 0.0697, 0.25, 0.392], ["Tb", "4c", 0.0781, 0.25, 0.8979], ["S", "4c", 0.0808, 0.25, 0.5781], ["S", "4c", 0.2916, 0.25, 0.8345], ["S", "4c", 0.3737, 0.25, 0.5229], ["S", "4c", 0.4791, 0.25, 0.2827]], "relaxed_in": "r²SCAN+rVV10", "starting_structure": "a calculated one from the Materials Project"}, "values": {"sites": {"Ba": {"Vzz_1e21_V_per_m2": 3.31, "asymmetry": 0.86, "isotope": "137Ba", "quadrupole_coupling_size_MHz": 18.9, "highest_NQR_line_MHz": 10.5}, "Tb1": {"Vzz_1e21_V_per_m2": null}, "Tb2": {"Vzz_1e21_V_per_m2": null}, "S1": {"Vzz_1e21_V_per_m2": -1.61, "asymmetry": 0.76, "Vzz_axis": "at 16° to its shortest bond (to Tb)", "isotope": "33S", "quadrupole_coupling_size_MHz": 2.7, "highest_NQR_line_MHz": 1.47}, "S2": {"Vzz_1e21_V_per_m2": -1.17, "asymmetry": 0.13, "Vzz_axis": "towards a neighbouring Tb", "isotope": "33S", "quadrupole_coupling_size_MHz": 1.96, "highest_NQR_line_MHz": 0.982}, "S3": {"Vzz_1e21_V_per_m2": -1.1, "asymmetry": 0.1, "Vzz_axis": "towards a neighbouring Tb", "isotope": "33S", "quadrupole_coupling_size_MHz": 1.84, "highest_NQR_line_MHz": 0.923}, "S4": {"Vzz_1e21_V_per_m2": -1.78, "asymmetry": 0.43, "Vzz_axis": "along b", "isotope": "33S", "quadrupole_coupling_size_MHz": 2.99, "highest_NQR_line_MHz": 1.54}}}, "ground_state": {"method": "r²SCAN+rVV10", "program": "our DFT code", "energy_above_hull_meV_per_atom": 0, "magnetic_order_without_4f_moments": "none"}, "notes_on_the_results": {"notes": ["In 10²¹ V/m², Vzz comes out as +6.72 (asymmetry 0.54) at Tb1 and −2.16 (asymmetry 0.65) at Tb2. That isn't given as a value, since the 4f electrons are frozen as a round shell, which leaves out their own gradient.", "By Löwdin's projections, S1's p orbital along the axis of Vzz holds 1.62 electrons, and the two across it 1.59 each on average; S2's p orbital along the axis of Vzz holds 1.62 electrons, and the two across it 1.61 each on average; S4's p orbital along the axis of Vzz holds 1.63 electrons, and the two across it 1.59 each on average. These counts move charge from anions to cations, so they compare only between sites with like neighbours, and to about 0.03 electron. In our tests an imbalance of under 0.2 electron followed the gradient poorly.", "Where the asymmetry is near 1, Vzz's sign and axis say little."]}, "run_times": {"this_property": ["Our DFT code, r²SCAN+rVV10 single point with electric field gradients (28 atoms, 81 k-points): 18 s on 16 vCPUs (AMD EPYC).", "Our DFT code, r²SCAN+rVV10 single point (28 atoms, 81 k-points): 35 s on 16 vCPUs (AMD EPYC).", "Together these used 14 vCPU-minutes."]}}